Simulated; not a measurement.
{"film": "amorphous Sn–Zn oxide (Sn:Zn = 2:1)", "defect": "one added H", "series": "Added H atoms in amorphous Sn–Zn oxide (Sn:Zn = 2:1), from site to site", "method": "Plane-wave PAW DFT in our DFT code, at the one k-point (¼, ¼, ¼) and at the film's own fixed lattice. r²SCAN found the structures, with the middle of a smooth cutoff at 330 eV in the searches and then at 540 eV. HSE06, DD-PBE0 and HISS are single points at those structures, at 510 eV. DD-PBE0 has 1/ε∞ = 0.261 of exact exchange, by the film's calculated ε∞, and HISS is a double range-separated hybrid. An even number of electrons was relaxed without spin, and then tested for a lower magnetic state in r²SCAN, but in the hybrids only at saddles with a narrow gap. \"HSE06, relaxed\" is no single point, but has each structure converged again in HSE06. At each charge DFT relaxed starting structures about the site, and for a full shell that stayed there a learned potential proposed more. The lowest form at the site was taken, which needn't be the lowest in the cell. Where hops were searched, it then settled, step by step, into any lower minimum that it reaches with its electrons kept, either over less than 0.2 eV or, if that minimum is no hop away, by a way no higher than its lowest hop. Values are for the settled form unless they say otherwise. H was searched throughout one sphere, of radius 3.5 Å about an O, so its forms lie at different places. At +1 it's a hydroxyl. At −1 it was searched as H⁻ on metal, and separately as a hydroxyl beside two electrons that metals trap within 4.2 Å of the H, and a level takes the lower of those in each method unless it says otherwise. That second search mostly began by drawing two metals together as the O between them made way, or by making room for a lone pair on any Sn, Sb or Ge. It had no learned potential, hops or settling, so how fast its form arises is unknown, and charge 0 wasn't started from it. A formation energy has the Fermi level at the conduction edge, counts O from ½O₂ and H from ½H₂ at rest, and has Kumagai and Oba's correction for a charge's images. A level (q/q′) is the Fermi level at which those charges tie. Levels are counted from the same method's conduction edge in the perfect cell, with its atoms at rest, so a negative one is in the gap and a positive one in the band. That edge is at Γ, from a 2×2×2 mesh. Electrons that spread over more than a quarter of the atoms are the band's, and give no value. Atoms' shares and charges, lengths and harmonic wavenumbers are r²SCAN's. A free energy adds the ideal gas and three modes for each atom that comes or goes, and no other change in the film's vibrations or edges. To see whether the glass itself had relaxed, each full shell's form was undone, with any missing O put back in the best of up to 25 holes. A form one hop away wasn't, and may include such a gain. It's the end of one of the lowest few hops, and others may end lower. A metal counts as bonded to O and to H within 2.6 and 2.35 Å for Sn and 2.5 and 2.25 Å for Zn. A bond to O is broken or made if it passes that by 0.15 Å on both sides. Coordinates are in Å from the O, the vacant site, the H or the middle of two H.", "film's_making": "The film is modelled by 6 cubic and periodic cells of 152 atoms, with no surface and no hydrogen of their own. They're fully oxidised (Sn at +4, Zn at +2), so no cation dopes them, and they have no carriers. A learned potential cooled each from a melt, at 30 K/ps from 1,900 to 700 K, at no pressure. Its cations began mixed at random, and cells so small can't show whether they would separate. r²SCAN relaxed the cells to zero pressure, though a cube keeps a shear stress, mostly of 1 to 2 GPa, and aged them: it put a vacancy (neutral, and +2) or a proton at each O, or a hydride beside each metal atom, relaxed, undid that and relaxed again, and kept forms that were over 0.04 eV lower with no O–O or metal–metal bond. A wider search can still find lower ones. A sputtered or ALD film isn't made so, and its structure may differ.", "known_errors": "A random sample of defects was repeated, across some tens of amorphous oxides of In or Sn with various other cations. At the same structures, 34 r²SCAN levels differed in VASP by 0.03 eV, and 70 formation energies by 0.05 (root mean squares; 2 and 4% of the gap). From each method's conduction edge, 136 levels lay on average 0.53 eV higher in r²SCAN than in the RPA with G₀W₀'s edge, and 0.38 higher in HSE06 (20 and 14% of G₀W₀'s gap). DD-PBE0's and HISS's differed from the RPA's by 2 and 4% of it (root mean squares), though their gaps are 19 and 23% wider. None of those was a one-electron level, or that of a hydroxyl's own search. At 16 sites in ten oxides with other cations than In, Ga and Zn, about 50% more starts were added to r²SCAN's search for a hydroxyl at −1. Fourteen kept their energy within 0.05 eV. One came out 0.09 eV higher, and one 0.74 lower, which lowers its level by about a third of r²SCAN's gap. The following tests are of the same methods in amorphous In–Ga–Zn oxides. At 34 sites r²SCAN's search was repeated with twice the effort and another seed. Of their 60 forms, 49 kept their energy within 0.05 eV. Seven came out lower, by up to 0.4 eV (about 30% of r²SCAN's gap), and four higher, by up to 0.75. Forms in five compositions were relaxed again in cells eight times as large, in r²SCAN at the lower cutoff and with no new search. Some bare vacancies then gave their electrons to the band, and fell by 0.4 to 1.5 eV (30% of r²SCAN's gap or more), so the small cell can hold forms that a film wouldn't. They were all three neutral ones whose filled level lay within 0.3 eV of the conduction edge, three of 13 from there to 0.7, and seven of nine at +1 within 0.6, but none of 13 deeper forms. With electrons kept at the defect, 39 levels moved by 0.05 eV (root mean square; 4% of that gap), and 81 formation energies by 0.06, but 20 others, in which more than five atoms move over 0.5 Å, by 0.18 (15%). Those tests were made before the hydroxyl was searched at −1. With about twice the starts its energy stayed within 0.05 eV at 17 of 24 sites, fell at six, by up to 0.3 eV (about 25% of r²SCAN's gap), and rose at one, by 0.4. A site then also starts from the whole cell's other minima, which lowered about one in eight, by a median of 0.3 eV and up to 1.2. Others may be missed by as much. In cells eight times as large, 20 forms with two electrons trapped beside one H were relaxed again too. Five of the nine whose filled level lay over r²SCAN's conduction edge or within 0.3 eV of it gave them to the band, but none of 11 deeper ones. With their electrons kept, their levels moved by 0.05 eV (root mean square; 3% of r²SCAN's gap). With the hydroxyl, 13 r²SCAN levels differed in VASP by 0.02 eV (2% of the gap), and 11 lay on average 0.57 eV over the RPA's, HSE06's 0.36 over, DD-PBE0's 0.04 under and HISS's 0.06 over (19, 12, 1 and 2% of G₀W₀'s gap). The correction for images puts its whole charge at the H, which by a model of two point charges lowers its level by about 0.02 eV.", "lab_check": "Nothing that this method gives for defects in this film has been checked against measurements. Against six measured amorphous oxides with Sn or Mg, HSE06's gaps were on average 31% too narrow, and HISS's and DD-PBE0's 12 and 15% off (root mean squares). What follows is of the same method in oxides of In, Ga and Zn alone. We found no measured thermodynamic level or formation energy of this defect in an amorphous film, so those and their trends with composition are unchecked. r²SCAN and HSE06 make H a shallow donor in crystalline ZnO, In₂O₃ and β-Ga₂O₃, as H or muonium is observed to be, while DD-PBE0 and HISS put its (+1/−1) level 0.3 eV under β-Ga₂O₃'s conduction edge. In dense amorphous InGaZnO₄ each method makes the lowest H⁺ stabler than the lowest H⁻ up to the conduction edge, in all eight cells, and in HSE06 no neutral atom was stable at any of 58 sites, as measured carriers and muons imply. A hydroxyl beside two trapped electrons, which was searched after that check, is stabler than the cell's lowest H⁺ at the edge in one of them in DD-PBE0 and HISS, and in none in r²SCAN or HSE06. With no bar set, H⁻'s filled level there (at the 50 or so sites where it stood out from the valence band) was on average 27% shallower in HSE06 than a measured state that grows with H but may be OH's, and 3 to 6% deeper in HISS and DD-PBE0. Five of hydrogen's harmonic wavenumbers in crystalline ZnO and In₂O₃ were 5.3% from measured ones in r²SCAN (root mean square, with the stretches' anharmonicity taken out), which just misses our bar of 5%. HSE06's gap of amorphous InGaZnO₄ is 21% under measured ones, and DD-PBE0's and HISS's are 8 to 9% over.", "cell": {"atoms": "Sn38 Zn19 O95", "side_Å": 12.41, "film's_density_g/cm³": 6.33}, "site": "cell 3, site 117, an O that was chosen at random, apart from its cell's others", "cell's_gap_eV": {"r²SCAN": 1.11, "HSE06": 2.18, "DD-PBE0": 2.99, "HISS": 3.16, "HSE06, relaxed": 2.26}, "calculated_static_permittivity_in_the_correction": 14.4, "charges": [{"charge": "+1", "starting_structures": "58, of which 7 went to another place or bonding", "hydrogen_is": "a hydroxyl", "hydrogen": [{"nearest_O_Å": 0.986, "next_O_Å": 1.84, "between_those_O_Å": 2.79, "nearest_O's_metals": "Zn at 1.96 Å (4 O), Sn at 2.06 Å (6 O)", "Bader_charge_e": 0.63}], "from_the_chosen_site_Å": 2.62, "film's_change": {"furthest_move": "Zn by 0.87 Å", "move_over_0.5_Å": "1 Zn", "bonds_broken": "1 Sn–O", "bonds_made": "2 Zn–O"}, "atoms_within_3.5_Å_xyz": "H 0.00 0.00 0.00; O 0.56 -0.44 0.68; O -0.70 1.28 -1.13; O 1.95 0.02 -1.71; Sn 2.45 -0.95 0.03; Zn -0.02 -1.96 1.78; Sn 1.18 1.98 -1.67; O 1.68 2.31 0.23; Sn 0.61 2.23 1.95; Sn -1.13 0.15 -2.83; O -2.50 -0.78 -1.69; O -0.72 1.16 3.06; O -0.10 -1.43 -3.19", "H's_wavenumbers_cm⁻¹": [3310, 1089, 805], "formation_energy_eV": {"r²SCAN": -1.37, "HSE06": -1.19, "DD-PBE0": -0.84, "HISS": -0.76, "HSE06, relaxed": -1.12}, "of_which_the_images'_correction_in_r²SCAN_eV": 0.1, "to_add_for_a_free_energy_eV": {"for its H, against 0.05 bar of H₂": {"100 °C": 0.44, "250 °C": 0.56}}}, {"charge": "0", "searched_without": "any start from the hydroxyl beside trapped electrons, which with one electron may be a form too, and the lowest", "starting_structures": "2, of which 2 gave electrons to the conduction band", "no_form": "r²SCAN found none here, and the hybrids weren't tried."}, {"charge": "−1", "searched_as": "H⁻ on metal", "starting_structures": "45, of which 7 went to another place or bonding and 19 gave electrons to the conduction band", "hydrogen_is": "H on metal", "hydrogen": [{"nearest_O_Å": 2.195, "its_metals": "Sn at 1.73 Å (5 O), Zn at 1.73 Å (5 O)", "Bader_charge_e": -0.38}], "from_the_chosen_site_Å": 3.16, "film's_change": {"furthest_move": "O by 1.21 Å", "move_over_0.5_Å": "2 O", "bonds_broken": "1 Sn–O", "bonds_made": "1 Sn–O and 1 Zn–O"}, "atoms_within_3.5_Å_xyz": "H 0.00 0.00 0.00; Sn -0.54 -1.64 -0.07; Zn -0.20 1.64 -0.51; O -0.86 1.32 1.53; O 1.34 0.87 -1.85; O 0.92 -2.06 1.23; O -1.49 -1.14 -1.80; O 1.06 -2.20 -1.42; O -2.09 1.72 -1.00; O -1.67 -1.65 1.77; Zn 1.44 -0.89 -2.77; O 2.62 1.75 0.79; Sn -2.63 0.21 1.90; O -3.41 -0.38 0.05; Zn -0.03 0.98 3.35; Zn 2.55 -2.38 0.12", "H's_wavenumbers_cm⁻¹": [1971, 807, 645], "highest_filled_Kohn–Sham_level_with_over_8%_on_H,_where_near_or_over_the_valence_edge_eV": {"r²SCAN": -0.85, "HSE06": -1.71, "DD-PBE0": -2.5, "HISS": -2.54, "HSE06, relaxed": -1.81}, "formation_energy_eV": {"r²SCAN": 2.12, "HSE06": 2.02, "DD-PBE0": 1.67, "HISS": 1.69, "HSE06, relaxed": 1.94}, "of_which_the_images'_correction_in_r²SCAN_eV": 0.09, "a_lower_form_one_hop_away": {"hop": "H moves among the metals", "barrier_in_r²SCAN_eV": 0.38, "formation_energy_eV": {"r²SCAN": 2.03, "HSE06": 1.85, "DD-PBE0": 1.48, "HISS": 1.38, "HSE06, relaxed": 1.76}}, "to_add_for_a_free_energy_eV": {"for its H, against 0.05 bar of H₂": {"100 °C": 0.33}}}, {"charge": "−1", "searched_as": "a hydroxyl beside two trapped electrons", "starting_structures": "131, of which 83 gave electrons to the conduction band, 8 trapped their charge elsewhere in the film and 16 went to another place or bonding", "hydrogen_is": "a hydroxyl", "hydrogen": [{"nearest_O_Å": 1.017, "next_O_Å": 1.44, "between_those_O_Å": 2.44, "nearest_O's_metals": "Sn at 2.02 Å (6 O), Sn at 2.11 Å (4 O)", "Bader_charge_e": 0.63}], "trapped_electrons": {"of_the_highest_filled_level": "Sn with 4 O has 27% (and gains 0.79 e)"}, "from_the_chosen_site_Å": 1.4, "film's_change": {"furthest_move": "O by 1.29 Å", "move_over_0.5_Å": "4 O, 1 Sn and 1 Zn", "bonds_broken": "2 Sn–O", "bonds_made": "1 Sn–O and 2 Zn–O"}, "atoms_within_3.5_Å_xyz": "H 0.00 0.00 0.00; O -0.57 -0.66 -0.52; O 1.08 0.77 0.57; Sn 0.65 -2.26 -0.68; O -0.92 2.15 -1.06; Sn -2.23 0.38 -1.31; O 2.00 -1.02 -1.52; O 1.26 -2.03 1.34; Sn 2.28 1.04 -1.20; Sn 0.17 2.74 0.63; Sn 1.61 -0.24 2.34; O -0.12 0.42 3.06; O -3.23 0.07 0.53; O -0.96 -3.22 0.05; O 1.27 1.52 -2.87", "H's_wavenumbers_cm⁻¹": [2648, 1329, 941], "trapped_electrons'_Kohn–Sham_level_eV": {"r²SCAN": 0.31, "HSE06": 0.0, "DD-PBE0": -0.66, "HISS": -0.25, "HSE06, relaxed": -0.34}, "formation_energy_eV": {"r²SCAN": 0.83, "HSE06": 0.8, "DD-PBE0": 0.5, "HISS": 0.8, "HSE06, relaxed": 0.71}, "of_which_the_images'_correction_in_r²SCAN_eV": 0.03, "relaxed_at_+1,_in_r²SCAN_at_the_lower_cutoff": {"over_the_form_given_at_+1_eV": 0.91, "film's_furthest_atom_from_its_first_place_Å": 1.3}}], "level_(+1/−1)_from_the_conduction_edge_eV": {"r²SCAN": 1.1, "HSE06": 1.0, "DD-PBE0": 0.67, "HISS": 0.78, "HSE06, relaxed": 0.91}, "that_level_with_each_form_at_−1_eV": {"searched as H⁻ on metal": {"r²SCAN": 1.75, "HSE06": 1.61, "DD-PBE0": 1.26, "HISS": 1.23, "HSE06, relaxed": 1.53}, "searched as a hydroxyl beside two trapped electrons": {"r²SCAN": 1.1, "HSE06": 1.0, "DD-PBE0": 0.67, "HISS": 0.78, "HSE06, relaxed": 0.91}}, "that_level_with_the_lower_forms_one_hop_away_eV": {"r²SCAN": 1.1, "HSE06": 1.0, "DD-PBE0": 0.67, "HISS": 0.78, "HSE06, relaxed": 0.91}, "stable_charge_at_the_conduction_edge,_before_any_hop": {"r²SCAN": "+1", "HSE06": "+1", "DD-PBE0": "+1", "HISS": "+1", "HSE06, relaxed": "+1"}, "those_methods_agree_on_it": true, "notes": ["In the second form at −1, in r²SCAN, HSE06 and HISS, the highest filled level lies over the conduction edge or within 0.3 eV of it, so in a larger cell the band may take its electrons.", "In the second form at −1, a start whose charge was trapped further off, and so doesn't count as this defect's, lay 0.7 eV lower in the search.", "In the second form at −1, the film doesn't go back once the defect is undone, but in r²SCAN stays 0.82 eV over where it began."], "note_on_the_runs": "A run of rough relaxations has up to four, with the time of all and the steps of the longest.", "run_times": ["rough r²SCAN relaxations of a search, in our DFT code, 67 runs (152 to 153 atoms): 80 to 1,601 s each on 4 vCPUs (AMD EPYC, AMD EPYC 9755, Intel Xeon).", "relaxations with a learned potential, and not DFT, 2 runs (153 atoms): 5 to 7 s each on one shared H100.", "r²SCAN relaxation and single point, in our DFT code, 5 runs (152 to 153 atoms): 170 to 288 s each on 8 vCPUs (AMD EPYC, AMD EPYC 9755, Intel Xeon).", "single points in HSE06, DD-PBE0, HISS, with the search for lower states, in our DFT code, 4 runs (152 to 153 atoms): 35 to 40 s each on one H100.", "HSE06 relaxation and single point, in our DFT code, 4 runs (152 to 153 atoms): 20 to 31 s each on one H100.", "r²SCAN force constants by finite differences, in our DFT code, 3 runs (153 atoms): 263 to 379 s each on 8 vCPUs (AMD EPYC, AMD EPYC 9755).", "the molecule H₂ in each method, in our DFT code (2 atoms): 115 s on 8 vCPUs (AMD EPYC 9755).", "single points in r²SCAN, HSE06, DD-PBE0, HISS, with the search for lower states, in our DFT code (152 atoms): 100 s on one H100.", "single points in HSE06, with the search for lower states, in our DFT code (152 atoms): 34 s on one H100."]}